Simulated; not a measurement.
{"formula": "NpMoO4", "space_group": "Cmmm", "property": "relaxed structure and formation energy", "method": {"name": "r²SCAN+U (U = 1 eV on Np and 2.7 eV on Mo)", "program": "dft", "known_error": "On 18 oxides and halides of Np and Pu in our tests, each left out of the fit of its elements' energies, it missed measured formation enthalpies by 0.04 eV per atom on average, but, partly against estimated enthalpies, it put some halides 0.05 to 0.27 too low."}, "notes": ["A learned potential took the relaxation's first steps, and DFT finished it. No distortion of lower symmetry was looked for, except any that an order of spins or orbitals brings, so the crystal may be unstable against one.", "The values with spin–orbit coupling rest on a further run, with no atom moved and the spins started along c. All the others leave it out.", "The hull is built from a list of measured and predicted phases of these elements, in the same method. Most of those were relaxed by a learned potential and then loosely by DFT, which in a few left the potential's cell as it was.", "The energies of the metals with a U, and of O₂, F₂ and Cl₂, each have a shift that is fitted to measured formation enthalpies.", "A label such as O1 counts that element's sites, in the structure's order.", "The formation energy is relative to Np's fitted energy, Mo's fitted energy and O₂'s fitted energy.", "Our list of phases has no other structure of this formula, so none was compared.", "The moments on neptunium are the spins alone, without the orbital moment, which opposes the spin and is usually as large or larger. The real moments on neptunium, and their order, may be quite different, or they may vanish.", "Neptunium has no stable isotope, so this crystal is radioactive.", "The formation energy isn't corrected for spin–orbit coupling.", "The gap in r²SCAN+U may be too narrow, but a U on Mo or W can also open a gap in a crystal that is really a metal.", "r²SCAN+U can choose the wrong magnetic order, or give one to a crystal that really has none."], "caution": "Some of these results are doubtful; see the notes after them.", "values": {"formation_energy_eV_per_atom": -2.686, "energy_above_hull_meV_per_atom": 171, "band_gap_eV": 0.56, "gap_is_direct": false, "least_direct_gap_eV": 0.59, "density_g_per_cm3": 8.24, "volume_Å3_per_atom": 13.33, "magnetic_order": "ferromagnetic", "kind_of_order_is_decided_in_this_method": true, "net_moment_μB_per_formula_unit": 5.0, "band_gap_with_spin_orbit_eV": 0.62, "dimensions_of_bonding": 3, "is_polar": false, "nearest_neighbours_Å": {"Mo–O": 2.09, "Np–O": 2.09}, "neighbours": {"Np": "6 O (2 at 2.09 and 4 at 2.19 Å) [NpO₆ octahedron, angles 76 to 104°]", "Mo": "6 O (2 at 2.09 and 4 at 2.15 Å) [MoO₆ octahedron, angles 74 to 106°]", "O1": "1 Np at 2.09 Å and 2 Mo at 2.15 Å", "O2": "1 Mo at 2.09 Å and 2 Np at 2.19 Å"}, "shortest_distances_of_other_pairs_Å": {"Np–Np": 3.45, "Mo–Mo": 3.45, "Np–Mo": 3.8}, "lowest_mixture_of_other_formulas": [{"formula": "MoO2", "space_group": "P4_2/mnm", "share_of_atoms": 0.5, "formation_energy_eV_per_atom": -2.052, "structure_is_from": "the Materials Project"}, {"formula": "NpO2", "space_group": "Fm-3m", "share_of_atoms": 0.5, "formation_energy_eV_per_atom": -3.662, "structure_is_from": "the Materials Project"}], "energy_above_that_mixture_meV_per_atom": 171}, "structure": {"cell": {"a": 6.765, "b": 6.865, "c": 3.446}, "sites": [["Np", "2a", 0, 0, 0], ["Mo", "2c", 0.5, 0, 0.5], ["O", "4g", 0.3097, 0, 0], ["O", "4j", 0, 0.1959, 0.5]], "relaxed_in": "r²SCAN+U (U = 1 eV on Np and 2.7 eV on Mo)", "before_relaxation": {"source": "a calculated one from the Alexandria database", "space_group": "Cmmm", "cell": {"a": 6.867, "b": 6.961, "c": 3.452}, "sites": [["Np", "2a", 0, 0, 0], ["Mo", "2c", 0.5, 0, 0.5], ["O", "4g", 0.3068, 0, 0], ["O", "4j", 0, 0.1929, 0.5]]}}, "notes_on_the_results": {"notes": ["Through its 6 O, Np shares edges with 2 Np, and corners with 8 Mo. Through its 6 O, Mo shares edges with 2 Mo, and corners with 8 Np.", "An order of the f orbitals shifts atoms by up to 0.09 Å, which is averaged out in the structure that is given.", "Occupations of the f and d shells' natural orbitals, out of 1 for each spin, with U = 2.7 eV on Mo and 1 eV on Np: Np, majority 1.00, 0.97, 0.38, 0.27, 0.25, 0.12, 0.11 and minority 0.18, 0.16, 0.11, 0.06 × 2, 0.04, 0.01; Mo, majority 0.96, 0.95, 0.94, 0.31, 0.28 and minority 0.26, 0.24, 0.11, 0.09, 0.08. These 5f orbitals are found without spin–orbit coupling, which would mix them, so the real states are combinations of them.", "The electrons with a U may settle in several states, and this is the lowest that a search found in this cell. The orbitals with a U have less symmetry than the starting structure, and the atoms were free to follow.", "The band gap is indirect, from the zone-boundary point k = (0, 1, 0) to the zone-boundary point k = (0, 1, 0.5). Both edges of the gap belong to the majority spin. The least direct gap within one spin lies at the zone-boundary point k = (0, 1, 0.5). Here k is in the reciprocal axes of the conventional cell.", "A U works against bonds between atoms of Mo or W, and favours moments in their place. In our tests the U stretched the Mo–Mo pairs of four halides 0.6 to 0.7 Å beyond their measured lengths, which r²SCAN alone missed by 0.2 to 0.3. It stretched two other crystals' by 0.2, and left several as they were. In this crystal, atoms of Mo or W have moments, and their polyhedra share edges or faces. Not all such neighbours really bond. But if these do, their moments, their couplings and the gap may be false, and a form with shorter bonds may be more stable. An oxide may also seem much more stable than it is: of 36 with such moments, the U lowered the energy above the hull in 28, and by over 100 meV per atom in 11.", "Spin–orbit coupling changes the gap by at most a third, and on average narrows the direct gaps by under a third of the least one, so the bands are taken not to be inverted by it."]}, "run_times": {"relaxation_and_ground_state": ["The learned potential PET-OMat, first guess at the structure, which DFT may not use (6 atoms): 8 s on 4 vCPUs (AMD EPYC).", "r²SCAN+U single point, 25 runs: from 12 s (6 atoms, 72 k-points, spin-polarised, light settings) to 93 s (6 atoms, 512 k-points, spin-polarised) on 4 vCPUs (Intel Xeon), summing to 14 min.", "r²SCAN+U single point, 3 runs (24 atoms, spin-polarised, light settings): from 16 s (36 k-points) to 48 s (48 k-points) on 16 vCPUs (Intel Xeon), summing to 83 s.", "r²SCAN+U search for the lowest filling of the orbitals, 3 runs (6 atoms, 45 k-points, spin-polarised, light settings): 13 s to 1.8 min each on 4 vCPUs (Intel Xeon), summing to 2.3 min.", "r²SCAN+U relaxation (6 atoms, 216 k-points, spin-polarised, 9 steps): 4.8 min on 4 vCPUs (Intel Xeon).", "r²SCAN+U relaxation, 7 runs (spin-polarised): from 31 s (6 atoms, 216 k-points, 2 steps) to 3.9 min (24 atoms, 70 k-points, 10 steps) on 16 vCPUs (Intel Xeon), summing to 12 min.", "r²SCAN+U single point with band energies (6 atoms, 448 k-points, bands at 413 k-points, spin-polarised): 29 s on 16 vCPUs (Intel Xeon).", "r²SCAN+U single point with band energies, 3 runs (6 atoms, spin-polarised): from 33 s (144 k-points, bands at 18 k-points) to 71 s (448 k-points, bands at 11 k-points) on 4 vCPUs (Intel Xeon), summing to 2.9 min.", "r²SCAN+U+SOC single point with band energies (6 atoms, 144 k-points, bands at 18 k-points): 2.5 min on 4 vCPUs (Intel Xeon).", "r²SCAN+U+SOC single point with band energies (6 atoms, 144 k-points, with a search for the band edges over many further k-points): 88 s on 16 vCPUs (Intel Xeon).", "Together these used 5.8 vCPU-hours."]}}